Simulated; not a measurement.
{"material": "amorphous SiO₂/largely crystalline HfO₂ with an oxide layer of 75% B and 25% Nb", "family": "dipole layers between amorphous silica and largely crystalline hafnia", "design": {"dopant": "Nb", "codopant": "B", "share": 75}, "added_cations_1e14_per_cm2": {"B": 5.44, "Nb": 1.81}, "method": "Learned potentials made this structure. NEP89 quenched the two films, and PET-MAD relaxed them, and then, with every mass set to 25 u, melted the middle of the stack at 5000 K, held it at 3200 K for 4.5 ps, cooled it to 1400 K in 9 ps and then to 100 K, and relaxed it. r²SCAN at 500 eV (PAW, Γ point, dipole correction) then relaxed it for up to 12 steps, towards 0.12 eV/Å. Atoms tagged 0 stayed where the potentials put them, and those tagged 2 moved as one body. The undoped stacks' and crystalline oxides' values were calculated beforehand in the DFT code, with the same PAW files. A threshold shift is the vacuum step of a blank, which is the same stack with a layer of HfO₂, less this stack's.", "check_against_measurements": "This method missed its check: for six elements, differences between mean shifts were 0.32 V off, where 0.25 was allowed and predicting no change gives 0.44. That supports a large change's direction, and not its size. The other quantities are unchecked. No measured shift was compared for B. No measured shift was compared for Nb.", "limits": "There is no silicon channel, gate metal or fixed charge, and the layer was put at the interface by hand. The potentials have no explicit long-range electrostatics. PET-MAD's energies favour large dipoles more than r²SCAN's do, so it probably exaggerates differences between layers. The slab's free faces can set its gap. The melt's height is fixed by an assumed volume for each oxide, which the added thickness mostly repeats.", "note": "This is one small glass. Its step scatters from glass to glass by 0.6 to 1.2 V, depending on the layer, so only the mean of many is a prediction. A state's shares are as the DFT code divides it among the atoms, and another division would give other shares.", "zero_of_the_shifts": "The blank only adds HfO₂ to HfO₂, which should shift nothing, yet its vacuum step lies 0.26 ± 0.05 V from that of the stack with no layer, for an unknown cause. So the zero of these shifts is unsure by about that much, and those from the blank were mostly more negative than the measured ones. This layer's mean shift is negative from the blank and positive from the stack with no layer, so the calculation doesn't show which way it moves a threshold.", "threshold_shift_of_all_cells_V": {"mean": -0.099, "standard_error": 0.079, "cells": 126, "mean_from_the_stack_with_no_layer": 0.168}, "r2SCAN": {"vacuum_step_hafnia_less_silica_eV": -2.368, "slab_gap_eV": 2.827, "highest_filled_state_shares": {"Si": 0.01, "O": 0.95, "Hf": 0.01, "B": 0.03, "Nb": 0.0}, "lowest_empty_state_shares": {"Si": 0.0, "O": 0.31, "Hf": 0.05, "B": 0.0, "Nb": 0.64}, "threshold_shift_V": 0.502, "largest_force_left_eV_per_angstrom": 0.116, "dopants": {"B": {"effective_coordination_number": 2.99, "oxygen_bond_angstrom": 1.371, "share_of_its_oxygens_on_Si": 0.53, "share_of_its_oxygens_on_Hf": 0.27}, "Nb": {"effective_coordination_number": 5.64, "oxygen_bond_angstrom": 1.986, "share_of_its_oxygens_on_Si": 0.1, "share_of_its_oxygens_on_Hf": 0.8}}, "Si_O_Si_bridges": 42, "oxygens_on_one_Si": 12, "O_O_bonds": 0}, "structure_from_the_learned_potentials": {"cell_angstrom": [10.5, 10.5, 29.0], "elements": "Si O O O O Si O Si O O O O O O O O Si O O O O Si Si O Si Si Si Si O O O O O O O O O Si O O O Si Si O O O Si O Si Si Si Si O O Si O O O O O O O Si Si O O Si Si O Si O O O O O O O Hf O O O O O O Hf Hf Hf Hf Hf Hf Hf O O Hf Hf Hf Hf Hf Hf Hf Hf Hf Hf O O O O O Hf O O O Hf O O Hf O O O O O O O O O O O O O Hf O O Hf O O O O O Hf O O O O O O B O B O Nb B O O O O O B O B O O O O B Nb O", "tags": "0000011001100101111111111000100010000001101111100111010010010100111111102211121211121211122221211111122122122111212211122212221222112222111221121111111111111111111111", "positions_angstrom": [[9.438, 1.567, 7.423], [3.667, 6.087, 7.582], [10.252, 8.343, 5.803], [7.912, 2.169, 7.576], [0.241, 3.894, 8.704], [3.657, 0.174, 10.711], [3.463, 3.168, 18.162], [0.986, 3.529, 7.331], [6.335, 0.138, 7.337], [6.966, 5.915, 11.703], [5.201, 7.798, 11.864], [3.45, 8.221, 9.106], [4.907, 9.695, 5.446], [3.575, 1.763, 10.899], [9.073, 8.654, 8.302], [1.378, 5.637, 10.372], [10.232, 9.124, 11.942], [7.994, 0.315, 9.966], [9.276, 2.173, 11.27], [5.606, 9.637, 13.638], [5.154, 10.274, 10.14], [6.187, 7.03, 10.832], [9.304, 3.481, 12.199], [2.073, 3.518, 11.178], [10.432, 5.107, 9.778], [6.342, 1.71, 7.693], [2.511, 9.424, 8.516], [1.383, 8.343, 6.006], [3.513, 9.872, 12.089], [2.467, 2.821, 7.453], [5.47, 8.047, 7.386], [5.261, 2.635, 6.877], [7.801, 3.724, 12.785], [9.355, 0.16, 6.642], [1.267, 4.969, 6.657], [10.402, 2.577, 6.567], [9.43, 6.233, 9.043], [3.481, 10.419, 5.857], [10.253, 1.352, 8.817], [2.327, 10.334, 9.809], [5.313, 6.46, 9.584], [2.72, 5.62, 6.336], [6.305, 0.605, 13.495], [9.669, 4.65, 11.144], [6.081, 1.941, 9.29], [3.385, 8.111, 13.89], [0.198, 3.334, 15.074], [7.583, 8.795, 6.057], [6.082, 9.27, 6.522], [6.453, 0.766, 10.356], [4.445, 8.817, 12.872], [8.907, 7.679, 9.583], [2.229, 6.995, 5.572], [10.436, 10.445, 11.044], [9.071, 9.065, 6.713], [2.196, 9.582, 5.287], [1.104, 6.764, 14.342], [1.453, 8.596, 7.612], [3.56, 4.339, 5.669], [7.375, 7.853, 10.093], [3.37, 10.364, 7.498], [9.827, 7.984, 10.881], [4.518, 7.212, 8.395], [3.714, 2.834, 6.356], [1.412, 9.254, 15.297], [6.653, 5.428, 14.377], [1.77, 8.22, 14.064], [6.626, 4.83, 12.845], [5.428, 1.719, 14.211], [9.488, 0.962, 10.242], [6.496, 1.059, 11.94], [3.457, 1.497, 5.426], [0.213, 9.797, 21.686], [3.717, 2.023, 21.894], [0.445, 4.859, 15.585], [2.006, 3.344, 20.201], [5.464, 8.704, 20.003], [7.216, 0.551, 23.275], [3.853, 6.556, 19.285], [7.212, 9.797, 21.688], [0.634, 0.211, 17.009], [5.387, 3.585, 16.144], [1.66, 5.566, 19.125], [5.464, 6.958, 23.706], [7.268, 4.613, 19.552], [3.715, 0.549, 23.274], [8.857, 2.115, 17.693], [7.122, 10.144, 19.299], [2.107, 7.32, 18.267], [1.964, 8.388, 22.171], [8.964, 3.141, 22.19], [8.962, 4.515, 23.66], [1.965, 1.701, 23.71], [8.714, 7.324, 18.379], [5.464, 8.388, 22.17], [0.211, 9.8, 19.425], [2.008, 1.771, 17.456], [5.404, 2.33, 17.81], [3.819, 2.663, 14.813], [3.593, 4.526, 19.585], [3.702, 9.905, 19.582], [7.213, 5.808, 23.285], [3.713, 5.808, 23.285], [7.934, 6.079, 16.878], [8.963, 6.957, 23.706], [5.462, 9.762, 23.638], [7.076, 1.013, 17.703], [1.962, 4.515, 23.659], [5.465, 3.14, 22.191], [3.766, 8.634, 18.009], [9.283, 5.624, 19.226], [0.317, 2.816, 18.162], [0.214, 5.807, 23.284], [7.377, 3.498, 17.835], [3.712, 4.548, 21.705], [0.215, 0.551, 23.274], [5.365, 6.931, 16.506], [5.553, 5.205, 18.238], [7.008, 6.642, 19.446], [0.213, 4.549, 21.704], [5.464, 4.516, 23.659], [7.214, 4.55, 21.704], [1.937, 8.595, 20.029], [0.214, 2.026, 21.895], [8.967, 9.76, 23.639], [1.963, 6.957, 23.704], [5.196, 0.7, 19.255], [3.714, 7.271, 21.889], [0.213, 7.271, 21.887], [8.964, 8.387, 22.171], [1.625, 2.564, 15.538], [8.866, 3.251, 20.024], [1.966, 3.14, 22.191], [8.965, 1.7, 23.712], [7.214, 7.271, 21.888], [7.216, 2.026, 21.896], [3.577, 4.633, 14.33], [5.499, 3.438, 19.982], [0.234, 4.221, 19.611], [5.467, 1.7, 23.713], [1.965, 9.762, 23.639], [9.467, 2.633, 15.879], [8.939, 8.656, 20.004], [3.709, 9.796, 21.686], [1.087, 8.749, 12.704], [0.399, 10.003, 15.84], [9.07, 9.393, 13.051], [2.843, 2.525, 11.77], [2.883, 2.302, 13.094], [5.429, 7.271, 18.426], [2.159, 4.883, 11.233], [5.1, 4.37, 12.547], [10.327, 3.326, 13.473], [7.097, 8.661, 17.98], [3.864, 1.409, 16.578], [1.916, 6.482, 16.524], [3.87, 4.848, 13.03], [9.637, 10.088, 15.302], [8.833, 10.136, 14.178], [0.145, 8.172, 18.14], [3.021, 5.469, 12.126], [7.75, 0.451, 14.243], [2.024, 0.524, 19.143], [1.192, 6.004, 15.472], [6.339, 5.33, 16.238], [9.119, 0.521, 19.084]]}, "structure_after_r2SCAN": {"cell_angstrom": [10.5, 10.5, 29.0], "elements": "Si O O O O Si O Si O O O O O O O O Si O O O O Si Si O Si Si Si Si O O O O O O O O O Si O O O Si Si O O O Si O Si Si Si Si O O Si O O O O O O O Si Si O O Si Si O Si O O O O O O O Hf O O O O O O Hf Hf Hf Hf Hf Hf Hf O O Hf Hf Hf Hf Hf Hf Hf Hf Hf Hf O O O O O Hf O O O Hf O O Hf O O O O O O O O O O O O O Hf O O Hf O O O O O Hf O O O O O O B O B O Nb B O O O O O B O B O O O O B Nb O", "tags": "0000011001100101111111111000100010000001101111100111010010010100111111102211121211121211122221211111122122122111212211122212221222112222111221121111111111111111111111", "positions_angstrom": [[9.438, 1.567, 7.423], [3.667, 6.087, 7.582], [10.252, 8.343, 5.803], [7.912, 2.169, 7.576], [0.241, 3.894, 8.704], [3.679, 0.182, 10.666], [3.293, 3.548, 17.795], [0.986, 3.529, 7.331], [6.335, 0.138, 7.337], [6.958, 5.868, 11.57], [5.238, 7.802, 11.849], [3.45, 8.221, 9.106], [4.907, 9.695, 5.446], [3.616, 1.778, 10.783], [9.073, 8.654, 8.302], [1.372, 5.704, 10.278], [10.227, 9.169, 11.906], [7.978, 0.266, 9.927], [9.161, 2.203, 11.15], [5.645, 9.612, 13.651], [5.158, 10.248, 10.079], [6.193, 7.043, 10.784], [9.242, 3.485, 12.09], [2.177, 3.598, 10.995], [10.435, 5.121, 9.741], [6.342, 1.71, 7.693], [2.511, 9.424, 8.516], [1.383, 8.343, 6.006], [3.595, 9.94, 12.084], [2.467, 2.821, 7.453], [5.47, 8.047, 7.386], [5.261, 2.635, 6.877], [7.747, 3.697, 12.7], [9.355, 0.16, 6.642], [1.267, 4.969, 6.657], [10.402, 2.577, 6.567], [9.43, 6.233, 9.043], [3.481, 10.419, 5.857], [10.253, 1.352, 8.817], [2.319, 10.313, 9.824], [5.313, 6.452, 9.565], [2.72, 5.62, 6.336], [6.291, 0.601, 13.468], [9.676, 4.677, 11.108], [6.091, 1.944, 9.292], [3.388, 8.124, 13.824], [0.112, 3.379, 14.904], [7.583, 8.795, 6.057], [6.082, 9.27, 6.522], [6.45, 0.738, 10.32], [4.484, 8.832, 12.845], [8.911, 7.68, 9.571], [2.229, 6.995, 5.572], [10.409, 10.506, 11.046], [9.071, 9.065, 6.713], [2.196, 9.582, 5.287], [1.055, 6.803, 14.107], [1.453, 8.596, 7.612], [3.56, 4.339, 5.669], [7.38, 7.877, 10.075], [3.37, 10.364, 7.498], [9.825, 8.012, 10.869], [4.518, 7.212, 8.395], [3.714, 2.834, 6.356], [1.4, 9.214, 15.252], [6.611, 5.495, 14.183], [1.776, 8.25, 13.948], [6.581, 4.801, 12.7], [5.362, 1.698, 14.154], [9.446, 0.959, 10.198], [6.478, 1.019, 11.908], [3.457, 1.497, 5.426], [0.051, 10.078, 21.319], [3.556, 2.305, 21.527], [0.38, 4.915, 15.366], [1.853, 3.652, 19.838], [5.312, 8.972, 19.659], [7.054, 0.832, 22.908], [3.68, 6.884, 18.909], [7.05, 10.078, 21.321], [0.713, 0.233, 16.945], [5.278, 3.724, 15.903], [1.496, 5.917, 18.834], [5.302, 7.239, 23.339], [7.107, 4.958, 19.218], [3.554, 0.831, 22.906], [8.692, 2.454, 17.546], [6.999, 10.382, 19.014], [1.972, 7.608, 17.851], [1.802, 8.67, 21.804], [8.803, 3.423, 21.823], [8.801, 4.797, 23.293], [1.804, 1.982, 23.343], [8.548, 7.601, 18.019], [5.303, 8.669, 21.803], [0.11, 10.063, 19.011], [1.904, 2.062, 17.334], [5.256, 2.586, 17.632], [3.754, 2.722, 14.654], [3.427, 4.877, 19.229], [3.569, 10.172, 19.231], [7.052, 6.089, 22.918], [3.552, 6.089, 22.917], [7.829, 6.317, 16.584], [8.802, 7.238, 23.339], [5.301, 10.043, 23.27], [6.939, 1.349, 17.524], [1.8, 4.797, 23.292], [5.304, 3.421, 21.824], [3.652, 8.924, 17.622], [9.086, 5.928, 18.964], [0.188, 3.11, 17.884], [0.052, 6.088, 22.916], [7.207, 3.88, 17.478], [3.55, 4.829, 21.338], [0.053, 0.832, 22.907], [5.279, 7.124, 16.154], [5.368, 5.5, 17.961], [6.83, 6.963, 19.1], [0.051, 4.83, 21.337], [5.302, 4.797, 23.292], [7.053, 4.831, 21.337], [1.794, 8.863, 19.638], [0.053, 2.307, 21.528], [8.805, 10.042, 23.272], [1.801, 7.238, 23.337], [5.071, 0.962, 19.042], [3.553, 7.553, 21.522], [0.052, 7.552, 21.52], [8.803, 8.668, 21.804], [1.514, 2.593, 15.361], [8.696, 3.518, 19.62], [1.804, 3.421, 21.823], [8.804, 1.981, 23.345], [7.052, 7.552, 21.521], [7.054, 2.307, 21.529], [3.476, 4.7, 14.178], [5.337, 3.699, 19.626], [0.095, 4.567, 19.265], [5.305, 1.982, 23.346], [1.804, 10.044, 23.272], [9.343, 2.762, 15.71], [8.768, 8.95, 19.637], [3.548, 10.077, 21.319], [1.128, 8.878, 12.625], [0.43, 10.046, 15.758], [9.078, 9.402, 13.041], [2.878, 2.578, 11.607], [2.85, 2.358, 12.937], [5.271, 7.578, 18.014], [2.206, 4.962, 11.086], [5.05, 4.335, 12.458], [10.293, 3.29, 13.316], [6.935, 8.956, 17.621], [3.75, 1.569, 16.508], [1.923, 6.51, 16.25], [3.834, 4.905, 12.897], [9.688, 10.228, 15.229], [8.844, 10.198, 14.128], [-0.022, 8.354, 17.781], [3.053, 5.568, 11.973], [7.75, 0.494, 14.204], [1.907, 0.861, 19.015], [1.162, 6.025, 15.223], [6.25, 5.462, 16.009], [9.008, 0.794, 18.782]]}, "run_times": ["melt and quench of 2 cells with the learned potential PET-MAD, 64 runs (166 atoms): 2,622 to 7,358 s each on 4 vCPUs (AMD EPYC, Intel Xeon).", "r²SCAN relaxation, 128 runs (166 atoms): 108 to 1,376 s each on 16 vCPUs (AMD EPYC, Intel Xeon).", "HSE06 single point, 4 runs (166 atoms): 600 to 848 s each on 16 vCPUs (AMD EPYC, Intel Xeon)."]}